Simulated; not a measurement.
{"formula": "LaRh2Ir", "space_group": "R-3m", "property": "orbital make-up of the electronic states", "method": {"name": "r²SCAN, with Löwdin's projections of the states", "program": "our DFT code", "known_error": "In our tests on 61 crystals, our DFT code and VASP agreed within 0.05 eV on a centre and 1 point on a share nine times in ten, but another choice of orbitals often changes a share by 10 to 60% of itself, and typically moves a centre by 0.1 eV, or by 0.3 for an early metal's d and 0.7 for a metal's p."}, "notes": ["Our DFT code projects the states on free atoms' orbitals, made orthogonal by Löwdin's method, and our own script averages over energy, so counts and shares are approximate.", "A shell's centre is the mean energy of the middle 80% of its filled states, over all its element's atoms, and its marks are the means around their 10% and 90% points. Its count includes its share of the bonds, so a formally empty shell has one too.", "Energies are from the Fermi level, and states are counted down to −12 eV, or −17 for La 5d. A shell may have gaps between its marks, so its centre is a mean and needn't be a level. Weight in a distant band can pull a mark far out, and the centre too.", "Densities of states are of both spins, and are converged to about 5%, except beside narrow peaks and in dips. Those at the Fermi level are averaged over about 0.1 eV, so beside a steep edge they take in its tail.", "The rest of the states lies in shells that aren't named, such as most elements' outer s, or in no orbital, as between the atoms. Most metals' empty p shells aren't projected on, so their neighbours' counts and shares take in part of that weight.", "The d shell of La is wide enough to take in part of the neighbours' states, so its weight in the filled states and at the Fermi level can be too high.", "The f shell of La is empty in the free atom, so its count is mixed in from other states, and its weight in the filled states and at the Fermi level depends much on the projection.", "These states are calculated without spin–orbit coupling, which would split Ir 5d."], "structure": {"cell": {"a": 5.352, "c": 26.501}, "sites": [["La", "3a", 0, 0, 0], ["La", "6c", 0, 0, 0.1384], ["Rh", "18h", 0.164, 0.836, 0.4136], ["Ir", "3b", 0, 0, 0.5], ["Ir", "6c", 0, 0, 0.3315]], "relaxed_in": "r²SCAN", "starting_structure": "a calculated one from the Alexandria database"}, "values": {"filled_shells": {"La 5d": {"electrons_per_atom": 2.2, "centre_eV": -2.64, "lower_mark_eV": -5.0, "upper_mark_eV": -0.7}, "La 4f": {"electrons_per_atom": 0.2, "centre_eV": -1.74, "lower_mark_eV": -4.0, "upper_mark_eV": -0.4}, "Rh 4d": {"electrons_per_atom": 8.2, "centre_eV": -2.56, "lower_mark_eV": -4.7, "upper_mark_eV": -0.7}, "Ir 5d": {"electrons_per_atom": 7.9, "centre_eV": -2.63, "lower_mark_eV": -4.8, "upper_mark_eV": -0.5}}, "states_at_the_fermi_level_per_eV_per_atom": 0.89, "mean_states_per_eV_per_atom_in_ranges_from_the_fermi_level": {"−1.5 to 0 eV": 1.4, "−0.3 to 0 eV": 1.02, "0 to 0.3 eV": 0.8, "0 to 1.5 eV": 0.67}, "shares_at_the_fermi_level_percent": {"Rh 4d": 47, "Ir 5d": 34, "La 5d": 8, "La 4f": 2, "the rest": 9}, "states_at_the_fermi_level_per_eV_per_atom_of_its_element": {"La 5d": 0.3, "La 4f": 0.062, "Rh 4d": 0.84, "Ir 5d": 1.2}}, "ground_state": {"method": "r²SCAN", "program": "our DFT code", "energy_above_hull_meV_per_atom": 50, "magnetic_order": "none"}, "notes_on_the_results": {"notes": ["Within 1.5 eV of the Fermi level the density of states, per eV and atom and averaged over about 0.1 eV, is highest (1.65) at −1.35 eV. Within 1.5 eV of the Fermi level it is lowest (0.39) at the upper end of that range."]}, "run_times": {"this_property": ["Our DFT code, r²SCAN single point with density of states (12 atoms, 8×8×8 k-mesh, 15×15×15 k-mesh for the density of states): 77 s on 16 vCPUs (Intel Xeon)."]}}